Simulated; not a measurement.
{"formula": "SrBe13", "space_group": "Fm-3c", "property": "Bader charges", "method": {"name": "r²SCAN, with Bader's analysis of the density", "program": "our DFT code", "known_error": "In our tests on over 100 crystals, our DFT code's and VASP's mean charges of an element differed by 0.01 e in the median, and by about 0.3 e at most, in perchlorates, where our DFT code's match a calculation with all the electrons."}, "notes": ["Sites are numbered by element in the order of the structure's list, and are given only where an element's atoms differ by 0.05 e or more.", "A Bader charge is not an oxidation state: in a salt it's usually smaller, and in an alloy it also counts how the atoms share the space.", "Our own script averages the atoms' charges, and gives any maximum of the density on a bond between two like atoms of a non-metal or metalloid to those atoms.", "Electrons between the atoms, as in an electride, count as an atom's unless the density has a maximum there."], "structure": {"cell": {"a": 10.411}, "sites": [["Sr", "8a", 0.25, 0.25, 0.25], ["Be", "8b", 0, 0, 0], ["Be", "96i", 0, 0.11, 0.1755]], "relaxed_in": "r²SCAN", "starting_structure": "a calculated one from the Materials Project"}, "values": {"mean_charges_e": {"Sr": 1.25, "Be": -0.1}, "charges_of_unlike_sites_e": {"Be1": -7.34, "Be2": 0.51}, "mean_basin_volumes_Å3": {"Sr": 16.3, "Be": 9.6}}, "ground_state": {"method": "r²SCAN", "program": "our DFT code", "energy_above_hull_meV_per_atom": 0, "magnetic_order": "none"}, "run_times": {"this_property": ["Our DFT code, r²SCAN single point with Bader charges (28 atoms, 7×7×7 k-mesh): 5.3 min on 4 vCPUs (AMD EPYC)."]}}